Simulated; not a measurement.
{"formula": "YbCmSe3", "space_group": "Cmcm", "property": "orbital make-up of the electronic states", "method": {"name": "r²SCAN+rVV10, with Löwdin's projections of the states", "program": "our DFT code", "known_error": "In our tests on 61 crystals, our DFT code and VASP agreed within 0.05 eV on a centre and 1 point on a share nine times in ten, but another choice of orbitals often changes a share by 10 to 60% of itself, and typically moves a centre by 0.1 eV, or by 0.3 for an early metal's d and 0.7 for a metal's p."}, "notes": ["Our DFT code projects the states on free atoms' orbitals, made orthogonal by Löwdin's method, and our own script averages over energy, so counts and shares are approximate.", "A shell's centre is the mean energy of the middle 80% of its filled states, over all its element's atoms, and its marks are the means around their 10% and 90% points. Its count includes its share of the bonds, so a formally empty shell has one too.", "Energies are from the Fermi level, and states are counted down to −12 eV, or −17 for Yb 5d, Cm 6d and Se 4p. A shell may have gaps between its marks, so its centre is a mean and needn't be a level. Weight in a distant band can pull a mark far out, and the centre too.", "In reality the 5f states of Cm are much changed by spin–orbit coupling and by correlation, which are left out, so their figures are only a rough guide.", "Densities of states are of both spins, and are converged to about 5%, except beside narrow peaks and in dips. Those at the Fermi level are averaged over about 0.1 eV, so beside a steep edge they take in its tail.", "The rest of the states lies in shells that aren't named, such as most elements' outer s, or in no orbital, as between the atoms. Most metals' empty p shells aren't projected on, so their neighbours' counts and shares take in part of that weight.", "The d shells of Yb and Cm are wide enough to take in part of the neighbours' states, so their weight in the filled states and at the Fermi level can be too high.", "These states are calculated without spin–orbit coupling, which would split Se 4p and Yb 4f.", "The remaining notes are on the crystal's structure and ground state.", "Nearly all the compounds of Cm from which the hull is built are copies of like elements' compounds, so a missing competing phase is likelier than usual.", "r²SCAN binds trivalent Yb too weakly, by about 0.6 eV for each Yb atom beyond its usual error, and divalent YbCl₂ by 0.4, in our tests against measurement. It also puts Yb's filled 4f levels too high, which narrows the gap of a compound of divalent Yb or closes it.", "r²SCAN+rVV10 can give a metal moments that are too large, or that the real one lacks, and can choose the wrong order."], "caution": "The crystal's structure or ground state is in some doubt; see the notes after the results.", "structure": {"cell": {"a": 3.986, "b": 13.034, "c": 9.872}, "sites": [["Yb", "4a", 0, 0, 0], ["Cm", "4c", 0, 0.2507, 0.25], ["Se", "4c", 0, 0.9099, 0.25], ["Se", "8f", 0, 0.3538, 0.567]], "relaxed_in": "r²SCAN+rVV10", "starting_structure": "a guess, made by putting other elements into another crystal's structure, with its cell estimated from like compounds, by learned potentials and a fit to DFT's volumes"}, "values": {"filled_shells": {"Yb 5d": {"electrons_per_atom": 1.9, "centre_eV": null, "lower_mark_eV": null, "upper_mark_eV": -1.1}, "Yb 4f": {"electrons_per_atom": 13.4, "centre_eV": -1.36, "lower_mark_eV": -2.1, "upper_mark_eV": -0.7}, "Cm 6d": {"electrons_per_atom": 1.9, "centre_eV": null, "lower_mark_eV": null, "upper_mark_eV": -0.9}, "Cm 5f": {"electrons_per_atom": 7.1, "centre_eV": -2.82, "lower_mark_eV": -3.1, "upper_mark_eV": -2.2}, "Se 4p": {"electrons_per_atom": 4.5, "centre_eV": -2.04, "lower_mark_eV": -3.6, "upper_mark_eV": -0.6}}, "states_at_the_fermi_level_per_eV_per_atom": 0.62, "mean_states_per_eV_per_atom_in_ranges_from_the_fermi_level": {"−1.5 to 0 eV": 1.78, "−0.3 to 0 eV": 0.61, "0 to 0.3 eV": 0.52, "0 to 1.5 eV": 0.13}, "shares_at_the_fermi_level_percent": {"Yb 4f": 72, "Se 4p": 24, "Yb 5d": 1, "Cm 5f": 1, "Cm 6d": 1, "the rest": 1}, "states_at_the_fermi_level_per_eV_per_atom_of_its_element": {"Yb 5d": 0.041, "Yb 4f": 2.23, "Cm 6d": 0.031, "Cm 5f": 0.032, "Se 4p": 0.25}}, "ground_state": {"method": "r²SCAN+rVV10", "program": "our DFT code", "energy_above_hull_meV_per_atom": 43, "magnetic_order": "ferrimagnetic", "kind_of_order_is_decided_in_this_method": false}, "notes_on_the_results": {"notes": ["Part of Yb 5d lies far down, among the s bands, which pull its lower mark down to −12.2 eV, and can pull its centre too, which comes out at −4.40 eV, so neither is given as a value.", "Part of Cm 6d lies far down, among the s bands, which pull its lower mark down to −12.0 eV, and can pull its centre too, which comes out at −3.34 eV, so neither is given as a value.", "Within 1.5 eV of the Fermi level the density of states, per eV and atom and averaged over about 0.1 eV, is highest (4.68) at the lower end of that range. Unaveraged, it is under 0.002, as in a gap or a very light band, from about +0.72 to +1.47 eV.", "The remaining notes are on the crystal's structure and ground state.", "Two compounds that might be among its lowest competing phases, Yb₁₁Cm₄Se₂₂ (structure by analogy, space group C2/m, with 37 atoms in its primitive cell) and Yb₃CmSe₆ (structure by analogy, space group P2_1/m, with 20 atoms in its primitive cell), went uncalculated, so the energy above the hull may be too low.", "One structure of this formula that might lie lower, YbCmSe₃ (structure by analogy, space group P2_1/m, with 20 atoms in its primitive cell), went uncalculated, so the energy above the hull may be too low.", "The magnetic order is undecided, since the lowest states are too close to rank with confidence.", "With an open 4f shell on Yb, the crystal may really have a gap: in our tests r²SCAN left none in NaYbS₂, to which HSE06 gave 2.2 eV."]}, "run_times": {"this_property": ["Our DFT code, r²SCAN+rVV10 single point with density of states (10 atoms, 324 k-points, 2,023-point k-mesh for the density of states, spin-polarised): 8.3 min on 16 vCPUs (Intel Xeon)."]}}